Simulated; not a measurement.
{"reaction": "TiCl3(dmp) → TiCl3 + dmp", "what": "Loss of dmp from trichloro(3-dimethylaminopropyl)titanium as a radical, in the gas", "ligands": {"dmp": "3-dimethylaminopropyl"}, "about": "Each species is calculated as one uncharged molecule in vacuum, in its lowest form found, whatever its form in a real solid, liquid or vapour. Molecules are chosen to fill series, and some have never been made.", "series": ["Loss of dmp from MCl3(dmp) as a radical, in the gas", "Loss of X from TiCl3X as a radical, in the gas"], "method": {"program": "The DFT code, in Gaussian basis sets, with all electrons and scalar relativity (X2C).", "structures": "Shapes, conformers and spins were searched with the learned potential OrbMol-v2. The lowest few of each spin were then relaxed in PBE0-D3(BJ), which also gave the harmonic vibrations. That used x2c-TZVPPall on C and H, and the energies' basis on other atoms.", "energies": "Single points on those structures, each with a search for lower electronic states, in x2c-TZVPPall (quadruple zeta from K on) with added diffuse functions, and with no counterpoise correction. Open shells are unrestricted, and so is a singlet where that lowers it. Each species has the spin that is lowest in ωB97M-V, which is the main method. ωB97M(2) is a double hybrid. Its second-order term can fail badly for a partly filled d shell, above all in the first row.", "CCSD(T)": "On restricted Hartree–Fock orbitals, in x2c-TZVPPall, plus MP2's change on going to x2c-QZVPPall with added diffuse functions. Hf to Hg instead have cc-pwCVTZ-PP and cc-pwCVQZ-PP, with core potentials. The valence is correlated, with any shells just under it, and the rest is frozen. It isn't extrapolated to a complete basis.", "thermal_terms": "An ideal gas at 1 bar, of rigid rotors with PBE0-D3(BJ)'s unscaled harmonic vibrations. The entropy of modes under about 100 cm⁻¹ is damped by Grimme's formula. Only one conformer counts, so entropies and free energies of floppy molecules are rough. All the methods share these terms, and the spin–orbit shift.", "charges_and_bond_orders": "Intrinsic charges and spin populations come from the DFT code's own form of intrinsic atomic orbitals, and bond orders are Wiberg–Mayer indices in similar orbitals.", "spin_orbit_coupling": "Only degenerate radicals' first-order lowering is counted, from their PBE0 orbitals, or for a free atom from the DFT code's built-in PBE atom."}, "check_against_measurements": "This reaction counts as unchecked, as the check had too few cases like it. On 30 measured transition metals' bond enthalpies (nearly all to F, Cl or methyl, and none of them to Zr or Hf), ωB97M-V is off by a mean of 18 kJ/mol (4.8%), and passes the marks that were set beforehand.", "check_of_the_search": "Of 139 random reactions that were searched again, with 2.5 times the effort and other random starts, 0 of 263 species and 2 of 32 saddles came out over 4 kJ/mol lower. The largest fall in a barrier was 41 kJ/mol (13%). The reaction enthalpies moved by a mean of 0.1 kJ/mol (0.04%). That leaves out 1 whose repeat hadn't ended.", "doubts": ["Some of these results are doubtful; see the notes after them."], "products_less_reactants": {"enthalpy_at_298_K_kJ_per_mol": {"ωB97M-V": 258.3, "PBE0-D3(BJ)": 259.7, "r²SCAN-D4": 270.2, "ωB97M(2)": 285.6, "CCSD(T)": 294.0}, "agreement": "The 5 values agree on its sign. They span 36 kJ/mol, or 14% of ωB97M-V's.", "its_parts_kJ_per_mol": {"ωB97M-V electronic energy": 272.4, "spin–orbit shift": 0.0, "PBE0-D3(BJ) zero-point energy": -18.1, "heating to 298 K": 4.0}, "PBE0-D3(BJ)_entropy_at_298_K_J_per_mol_K": 222, "ωB97M-V_Gibbs_energy_at_1_bar_kJ_per_mol": {"298 K": 192, "500 K": 147, "700 K": 104}, "D3(BJ)_dispersion's_part_of_PBE0's_value_kJ_per_mol": 33.5}, "the_broken_bond_in_PBE0-D3(BJ)": {"ligand": "dmp", "binds": "by 2 of its 2 possible donor atoms", "distances_Å": {"Ti–C": 2.091, "Ti–N": 2.31}, "sum_of_those_bonds'_orders": 1.18, "ligand's_intrinsic_charge_e": -0.08, "ligand's_Bader_charge_e": -0.25, "electronic_energy_to_part_the_unrelaxed_fragments_kJ_per_mol": 377, "their_relaxation_afterwards_kJ_per_mol": {"the rest": -53, "the ligand": -50}}, "ceilings_on_the_rate": {"method": "A rough ceiling, as no path was searched: the equilibrium constant, times the rate at which the two products would rejoin if every collision of hard spheres 5 Å across did so, and at most kT/h. A barrier to rejoining, a change of spin or the need to line up makes the real rate lower, perhaps by powers of ten. It's the forward rate alone, in the high-pressure limit, so a small molecule at a reactor's pressure can be far slower, and a surface far faster. The rates aren't checked against measurements, and an error of 10 kJ/mol changes one 8-fold at 300 °C. The methods share their entropies, whose error can be tenfold too, and isn't in the spread.", "200 °C": {"log10_of_the_rate_per_s": {"ωB97M-V": -7.2, "PBE0-D3(BJ)": -7.4, "r²SCAN-D4": -8.5, "ωB97M(2)": -10.2, "CCSD(T)": -11.1}, "spread_across_methods_in_powers_of_ten": 3.9, "in_ωB97M-V": {"set_by": "the products' parting", "ΔH_kJ_per_mol": 257, "log10_of_the_prefactor_of_exp(−ΔH/RT)_per_s": 21.2}}, "300 °C": {"log10_of_the_rate_per_s": {"ωB97M-V": -2.3, "PBE0-D3(BJ)": -2.4, "r²SCAN-D4": -3.4, "ωB97M(2)": -4.8, "CCSD(T)": -5.5}, "spread_across_methods_in_powers_of_ten": 3.3, "in_ωB97M-V": {"set_by": "the products' parting", "ΔH_kJ_per_mol": 256, "log10_of_the_prefactor_of_exp(−ΔH/RT)_per_s": 21.1}}, "400 °C": {"log10_of_the_rate_per_s": {"ωB97M-V": 1.1, "PBE0-D3(BJ)": 1.0, "r²SCAN-D4": 0.2, "ωB97M(2)": -1.0, "CCSD(T)": -1.6}, "spread_across_methods_in_powers_of_ten": 2.8, "in_ωB97M-V": {"set_by": "the products' parting", "ΔH_kJ_per_mol": 255, "log10_of_the_prefactor_of_exp(−ΔH/RT)_per_s": 20.9}}}, "species": [{"species": "TiCl3(dmp)", "name": "trichloro(3-dimethylaminopropyl)titanium", "formula": "C5H12Cl3NTi", "spin": "singlet", "starts_relaxed": {"by the learned potential": 24, "by DFT, until clearly higher": 1}, "in_PBE0-D3(BJ)": {"bonds_to_the_centre": [{"ligand": "Cl", "count": 2, "distances_Å": {"Ti–Cl": 2.22}, "bond_order": 0.95, "relaxed_force_constant_N_per_m": 206, "ligand's_intrinsic_charge_e": -0.38}, {"ligand": "Cl", "count": 1, "distances_Å": {"Ti–Cl": 2.237}, "bond_order": 0.89, "relaxed_force_constant_N_per_m": 188, "ligand's_intrinsic_charge_e": -0.41}, {"ligand": "dmp", "count": 1, "binds": "by 2 of its 2 possible donor atoms", "distances_Å": {"Ti–C": 2.091, "Ti–N": 2.31}, "sum_of_those_bonds'_orders": 1.18, "ligand's_intrinsic_charge_e": -0.08}], "angles_degrees": {"C–Ti–Cl": [90, 109, 128], "C–Ti–N": [76], "Cl–Ti–Cl": [97, 102, 119], "Cl–Ti–N": [85, 90, 163]}, "centre's_charge_e": {"intrinsic": 1.26, "Bader": 2.04}, "dipole_moment_D": 6.15, "highest_filled_level_eV": -7.63, "orbital_gap_eV": 5.05, "zero_point_energy_kJ_per_mol": 454.6, "entropy_at_298_K_J_per_mol_K": 480, "strongest_harmonic_infrared_bands_[cm⁻¹,km/mol]": [[397, 84], [428, 142], [505, 76], [526, 57], [3030, 94]], "atoms_Å": "Ti 0.000 0.000 0.000; Cl -1.183 -1.654 0.890; Cl 0.019 1.501 1.625; Cl 1.867 -1.163 -0.406; C -1.584 0.413 -1.301; C -1.435 1.639 -2.191; C -0.249 2.459 -1.730; N 0.882 1.551 -1.468; C 1.305 0.914 -2.723; C 2.019 2.302 -0.927; H -1.844 -0.498 -1.846; H -2.361 0.551 -0.540; H -1.301 1.344 -3.233; H -2.331 2.264 -2.169; H 0.049 3.220 -2.464; H -0.478 2.967 -0.792; H 0.554 0.208 -3.072; H 2.229 0.368 -2.555; H 1.465 1.678 -3.492; H 2.398 3.007 -1.675; H 1.709 2.849 -0.040; H 2.813 1.607 -0.656"}}, {"species": "TiCl3", "name": "titanium trichloride", "formula": "Cl3Ti", "spin": "doublet", "⟨S²⟩_in_ωB97M-V": 0.753, "starts_relaxed": {"by the learned potential": 16, "by DFT, until clearly higher": 5}, "in_PBE0-D3(BJ)": {"bonds_to_the_centre": [{"ligand": "Cl", "count": 3, "distances_Å": {"Ti–Cl": 2.19}, "bond_order": 0.99, "relaxed_force_constant_N_per_m": 248, "ligand's_intrinsic_charge_e": -0.4}], "angles_degrees": {"Cl–Ti–Cl": [120]}, "centre's_charge_e": {"intrinsic": 1.18, "Bader": 1.81}, "centre's_intrinsic_spin_population": 1.08, "dipole_moment_D": 0.0, "highest_filled_level_eV": -7.67, "orbital_gap_eV": 4.49, "zero_point_energy_kJ_per_mol": 9.9, "entropy_at_298_K_J_per_mol_K": 333, "strongest_harmonic_infrared_bands_[cm⁻¹,km/mol]": [[503, 340]], "atoms_Å": "Ti 0.000 0.000 0.000; Cl 0.498 -2.129 0.122; Cl -1.982 0.623 -0.694; Cl 1.484 1.506 0.572"}}, {"species": "dmp", "name": "3-dimethylaminopropyl radical", "formula": "C5H12N", "smiles": "[CH2]CCN(C)C", "spin": "doublet", "⟨S²⟩_in_ωB97M-V": 0.753}], "notes_on_the_results": {"doubts": ["ωB97M-V's reaction energy is 36 kJ/mol below CCSD(T)'s 308 (both electronic), so the main value is unsure."]}, "run_times": ["search over shapes, conformers and spins, with the learned potential OrbMol-v2, 3 runs (4 to 22 atoms): 17 to 105 s each on 4 vCPUs (AMD EPYC).", "PBE0-D3(BJ) relaxations and vibrations, in the DFT code, 2 runs (18 to 22 atoms): 72 to 436 s each on 8 vCPUs (AMD EPYC).", "single points in four functionals, with PBE0's charges and bond orders, in the DFT code, 2 runs (18 to 22 atoms): 45 to 470 s each on 8 vCPUs (AMD EPYC).", "PBE0-D3(BJ) relaxations and vibrations, in the DFT code (4 atoms): 280 s on 4 vCPUs (AMD EPYC).", "single points in four functionals, with PBE0's charges and bond orders, in the DFT code (4 atoms): 59 s on 4 vCPUs (AMD EPYC).", "CCSD(T) in a triple-zeta basis, and MP2 in a quadruple-zeta one, in the DFT code (22 atoms): 30 s on one H200.", "CCSD(T) in a triple-zeta basis, and MP2 in a quadruple-zeta one, in the DFT code (4 atoms): 104 s on 8 vCPUs (AMD EPYC).", "CCSD(T) in a triple-zeta basis, and MP2 in a quadruple-zeta one, in the DFT code (18 atoms): 506 s on 16 vCPUs (AMD EPYC).", "PBE0-D3(BJ) single points of the two unrelaxed fragments, in the DFT code (4 atoms): 12 s on 8 vCPUs (AMD EPYC)."]}